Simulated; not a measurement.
{"formula": "Na(H2S)(SeH)", "space_group": "C2/m", "property": "effective masses", "method": {"name": "r²SCAN+rVV10 without spin–orbit coupling or phonons, as the bare bands' conductivity masses, averaged over each edge's carriers at 300 K", "program": "The DFT code and BoltzTraP2 26.3.1", "known_error": "We have no test on bands as narrow as its holes', whose masses depend strongly on the functional, and whose real carriers often hop as small polarons, while in our tests the electrons' masses of 12 semiconductors were 8% off HSE06's."}, "notes": ["A carrier's mass is the harmonic mean over directions.", "The distance to the next band is the least at one k-point, among the states within 0.1 eV of the edge.", "Coordinates of k are in the reciprocal axes of the conventional cell.", "The remaining notes are on the crystal's structure and ground state.", "The gap in r²SCAN+rVV10 is typically 20 to 30% too narrow, by our tests."], "caution": "Some of these results are doubtful; see the notes after them.", "values": {"electron_mass_mₑ": 0.45, "electron_masses_by_direction_mₑ": {"at 5° from c": 0.4, "at 5° from the normal to the bc plane": 0.47, "along b": 0.49}, "electron_density_of_states_mass_mₑ": 0.44, "effective_density_of_conduction_states_at_300_K_per_cm3": 7.3e+18, "conduction_bottom_at": "Γ", "distance_to_the_next_conduction_band_eV": 0.83, "hole_mass_mₑ": 6.5, "hole_masses_by_direction_mₑ": {"at 17° from the normal to the bc plane": 4.3, "along b": 5.0, "at 17° from c": 47}, "hole_density_of_states_mass_mₑ": 15, "effective_density_of_valence_states_at_300_K_per_cm3": 1.4e+21, "valence_top_at": "zone-boundary point k = (0.5, 0.5, 0)", "distance_to_the_next_valence_band_eV": 0.02}, "structure": {"cell": {"a": 10.873, "b": 11.009, "c": 4.944, "beta": 111.56}, "sites": [["Na", "4g", 0, 0.1658, 0], ["H", "4i", 0.245, 0, 0.9173], ["H", "8j", 0.1009, 0.3677, 0.5986], ["Se", "4i", 0.2209, 0, 0.1908], ["S", "4h", 0, 0.2832, 0.5]], "relaxed_in": "r²SCAN+rVV10", "starting_structure": "a calculated one, made by putting other elements into a structure from the Materials Project or the Crystallography Open Database and relaxing it with the learned potential PET-OMat"}, "ground_state": {"method": "r²SCAN+rVV10", "program": "dft", "energy_above_hull_meV_per_atom": 54, "magnetic_order": "none"}, "notes_on_the_results": {"notes": ["HSE06 puts the valence top at Γ, so the holes' masses may differ from these."]}, "run_times": {"this_property": ["r²SCAN+rVV10 single point with band energies, 6 runs (12 atoms, 36 k-points): from 4 s (bands at 64 k-points) to 14 s (bands at 320 k-points) on 16 vCPUs, summing to 58 s.", "BoltzTraP2, band interpolation and Boltzmann transport (12 atoms, 5 bands, 635 irreducible k-points): 28 s on 4 vCPUs (AMD EPYC).", "Together these used 17 vCPU-minutes."]}}